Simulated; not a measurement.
{"material": "amorphous SiO₂/largely crystalline HfO₂ with an oxide layer of 75% Al and 25% Ho", "family": "dipole layers between amorphous silica and largely crystalline hafnia", "design": {"dopant": "Al", "codopant": "Ho", "share": 25}, "added_cations_1e14_per_cm2": {"Al": 5.44, "Ho": 1.81}, "method": "Learned potentials made this structure. NEP89 quenched the two films, and PET-MAD relaxed them, and then, with every mass set to 25 u, melted the middle of the stack at 5000 K, held it at 3200 K for 4.5 ps, cooled it to 1400 K in 9 ps and then to 100 K, and relaxed it. r²SCAN in our DFT code at 500 eV (PAW, Γ point, dipole correction) then relaxed it for up to 12 steps, towards 0.12 eV/Å. Atoms tagged 0 stayed where the potentials put them, and those tagged 2 moved as one body. The undoped stacks' and crystalline oxides' values were calculated beforehand in our DFT code, with the same PAW files. A threshold shift is the vacuum step of a blank, which is the same stack with a layer of HfO₂, less this stack's. The learned potential is poor for open 4f shells, so it melted Y in place of Ho, and only the DFT relaxation tells the two apart. There Ho is trivalent, with its 4f electrons held in the core, so their levels are left out of the gap.", "check_against_measurements": "This method missed its check: for six elements, differences between mean shifts were 0.32 V off, where 0.25 was allowed and predicting no change gives 0.44. That supports a large change's direction, and not its size. The other quantities are unchecked. Measured with Al alone, in other stacks: +40 mV for each 10¹⁴/cm² (Suarez-Segovia et al., IEEE Electron Device Letters), and +0.12 V for 0.56 nm of its oxide (Zheng et al., IEEE Transactions on Electron Devices, 2022). No measured shift was compared for Ho.", "limits": "There is no silicon channel, gate metal or fixed charge, and the layer was put at the interface by hand. The potentials have no explicit long-range electrostatics. PET-MAD's energies favour large dipoles more than r²SCAN's do, so it probably exaggerates differences between layers. The slab's free faces can set its gap. The melt's height is fixed by an assumed volume for each oxide, which the added thickness mostly repeats.", "note": "This is one small glass. Its step scatters from glass to glass by 0.6 to 1.2 V, depending on the layer, so only the mean of many is a prediction. A state's shares are as our DFT code divides it among the atoms, and another division would give other shares.", "caution": "Some of these results are doubtful; see the notes after them.", "zero_of_the_shifts": "The blank only adds HfO₂ to HfO₂, which should shift nothing, yet its vacuum step lies 0.26 ± 0.05 V from that of the stack with no layer, for an unknown cause. So the zero of these shifts is unsure by about that much, and those from the blank were mostly more negative than the measured ones.", "threshold_shift_of_all_cells_V": {"mean": 0.084, "standard_error": 0.072, "cells": 127, "mean_from_the_stack_with_no_layer": 0.348}, "r2SCAN": {"vacuum_step_hafnia_less_silica_eV": -1.011, "slab_gap_eV": 4.216, "highest_filled_state_shares": {"O": 0.96, "Si": 0.0, "Hf": 0.04, "Al": 0.0, "Ho": 0.0}, "lowest_empty_state_shares": {"O": 0.5, "Si": 0.01, "Hf": 0.47, "Al": 0.02, "Ho": 0.01}, "threshold_shift_V": 0.127, "largest_force_left_eV_per_angstrom": 0.087, "dopants": {"Al": {"effective_coordination_number": 3.94, "oxygen_bond_angstrom": 1.774, "share_of_its_oxygens_on_Si": 0.26, "share_of_its_oxygens_on_Hf": 0.68}, "Ho": {"effective_coordination_number": 4.26, "oxygen_bond_angstrom": 2.221, "share_of_its_oxygens_on_Si": 0.2, "share_of_its_oxygens_on_Hf": 0.8}}, "Si_O_Si_bridges": 45, "oxygens_on_one_Si": 6, "O_O_bonds": 0}, "structure_from_the_learned_potentials": {"cell_angstrom": [10.5, 10.5, 29.0], "elements": "O Si O O O O Si O O O Si O O Si O O Si Si Si O O Si O O O Si Si O Si O O O Si O O Si Si O O Si O Si O Si O O O O Si Si O O Si O O Si O O Si O O O O O O O Si O O O Si O O O Hf O O O O O Hf O O Hf O O Hf O O O Hf O O O Hf O O O Hf O Hf O O O O O O O O O O O Hf O O Hf Hf Hf O O Hf O O Hf Hf Hf Hf Hf Hf Hf O O O Hf Hf Hf O O O O O O Hf O O Al O Al O O O O O O Al O Ho Ho Al O Al Al O O", "tags": "01001000101100110111010010110011010010011000100000010010000101110110111111221222111211221221211221211122211212222211212222212122211111112111121211111111111111111111", "positions_angstrom": [[7.891, 5.193, 6.522], [9.265, 1.727, 10.597], [6.822, 0.282, 8.252], [1.609, 0.13, 8.202], [1.77, 1.514, 10.519], [0.536, 1.276, 6.081], [8.693, 3.921, 7.186], [8.406, 7.182, 8.223], [6.538, 8.006, 14.533], [0.491, 7.145, 8.116], [9.01, 4.606, 10.289], [7.78, 1.92, 10.044], [2.058, 3.404, 5.572], [9.74, 7.282, 9.162], [9.827, 6.014, 10.259], [7.238, 9.156, 10.102], [4.563, 2.6, 8.46], [3.118, 7.685, 11.741], [3.515, 4.796, 11.609], [7.563, 4.808, 10.931], [5.439, 8.671, 7.955], [0.978, 7.947, 13.572], [3.94, 5.146, 5.433], [1.858, 6.798, 5.842], [3.059, 5.113, 10.069], [4.308, 0.776, 6.132], [6.124, 5.519, 10.972], [4.063, 8.839, 12.374], [6.03, 9.64, 9.106], [7.02, 7.79, 6.049], [6.146, 10.343, 12.632], [3.817, 0.976, 12.121], [7.302, 1.797, 8.518], [9.708, 8.596, 10.105], [4.41, 7.724, 5.687], [0.564, 7.515, 6.519], [8.562, 9.316, 11.048], [9.622, 7.086, 5.891], [4.414, 2.258, 5.383], [3.111, 2.088, 11.21], [8.141, 0.097, 14.921], [1.221, 1.483, 9.004], [6.127, 2.892, 8.558], [3.434, 6.524, 6.169], [5.098, 4.456, 11.661], [3.928, 3.719, 7.506], [5.436, 10.142, 5.774], [4.317, 1.161, 7.724], [8.194, 6.815, 6.643], [3.628, 3.622, 5.917], [8.135, 2.38, 7.234], [2.189, 8.188, 14.715], [0.884, 2.815, 6.501], [3.536, 6.479, 7.779], [10.126, 1.447, 9.265], [1.424, 10.497, 6.58], [8.848, 4.271, 8.747], [2.868, 0.084, 5.844], [5.616, 8.594, 6.338], [9.658, 3.292, 11.15], [0.703, 9.109, 6.262], [6.208, 6.826, 11.865], [2.745, 3.437, 12.079], [4.922, 10.155, 10.175], [10.112, 3.799, 6.413], [4.006, 2.523, 9.949], [3.898, 6.296, 9.31], [1.507, 2.741, 8.017], [5.481, 5.936, 9.519], [9.155, 0.341, 11.454], [4.792, 10.188, 11.812], [3.477, 7.62, 10.158], [5.916, 5.616, 15.975], [2.35, 0.901, 15.059], [10.066, 0.627, 22.087], [8.319, 10.011, 21.8], [8.377, 8.807, 19.078], [6.567, 9.689, 23.612], [8.317, 7.288, 21.608], [8.314, 2.038, 21.601], [7.21, 1.292, 16.451], [6.571, 1.281, 19.964], [8.591, 0.477, 17.712], [4.815, 8.542, 23.19], [9.902, 6.078, 19.941], [8.091, 5.849, 17.925], [1.315, 8.544, 23.193], [1.315, 4.765, 21.803], [2.878, 3.353, 19.004], [4.815, 10.012, 21.798], [8.315, 3.289, 23.187], [8.824, 7.958, 16.347], [8.316, 4.763, 21.801], [3.944, 3.064, 16.203], [2.403, 4.122, 17.102], [3.067, 1.996, 23.557], [3.07, 7.248, 23.565], [3.407, 9.604, 16.561], [6.566, 5.876, 22.092], [3.121, 0.969, 19.867], [9.643, 9.206, 17.578], [0.095, 9.294, 13.728], [4.813, 4.764, 21.802], [6.562, 7.248, 23.56], [6.565, 1.997, 23.555], [10.2, 1.835, 14.517], [5.346, 4.006, 18.341], [4.812, 7.289, 21.605], [3.067, 6.157, 19.906], [4.813, 2.038, 21.601], [10.062, 1.995, 23.56], [1.315, 10.013, 21.8], [3.065, 0.627, 22.086], [1.312, 7.291, 21.611], [0.781, 8.29, 18.347], [8.527, 1.671, 19.425], [8.317, 8.541, 23.191], [4.136, 0.933, 16.094], [3.064, 9.69, 23.613], [1.312, 2.04, 21.603], [4.814, 3.289, 23.187], [10.067, 9.688, 23.616], [10.063, 7.246, 23.569], [1.223, 6.709, 19.329], [10.065, 5.879, 22.095], [1.338, 1.993, 19.423], [1.314, 3.291, 23.189], [6.567, 0.626, 22.085], [3.064, 5.879, 22.094], [8.104, 7.017, 19.565], [10.246, 0.654, 19.905], [5.376, 1.267, 17.668], [5.348, 7.54, 17.903], [9.422, 4.397, 17.931], [4.788, 5.966, 18.867], [4.756, 2.177, 19.408], [6.565, 4.437, 23.615], [6.456, 6.013, 20.035], [1.599, 8.074, 12.058], [0.852, 5.236, 17.955], [1.36, 3.81, 15.36], [10.065, 4.436, 23.617], [7.828, 6.315, 15.808], [3.063, 4.437, 23.617], [3.304, 6.186, 12.436], [6.774, 9.76, 14.138], [1.228, 2.167, 17.359], [9.863, 0.102, 14.58], [0.307, 10.176, 16.131], [8.045, 2.88, 17.862], [6.593, 2.904, 15.633], [3.459, 5.824, 17.133], [10.066, 3.162, 19.456], [0.386, 6.477, 13.772], [5.512, 3.961, 16.5], [9.208, 4.742, 15.955], [10.153, 4.55, 14.047], [4.447, 7.516, 16.003], [1.928, 9.696, 15.576], [8.267, 8.609, 12.469], [1.076, 2.054, 15.559], [7.344, 7.248, 13.064], [8.195, 5.941, 13.868], [5.732, 0.133, 15.337]]}, "structure_after_r2SCAN": {"cell_angstrom": [10.5, 10.5, 29.0], "elements": "O Si O O O O Si O O O Si O O Si O O Si Si Si O O Si O O O Si Si O Si O O O Si O O Si Si O O Si O Si O Si O O O O Si Si O O Si O O Si O O Si O O O O O O O Si O O O Si O O O Hf O O O O O Hf O O Hf O O Hf O O O Hf O O O Hf O O O Hf O Hf O O O O O O O O O O O Hf O O Hf Hf Hf O O Hf O O Hf Hf Hf Hf Hf Hf Hf O O O Hf Hf Hf O O O O O O Hf O O Al O Al O O O O O O Al O Ho Ho Al O Al Al O O", "tags": "01001000101100110111010010110011010010011000100000010010000101110110111111221222111211221221211221211122211212222211212222212122211111112111121211111111111111111111", "positions_angstrom": [[7.891, 5.193, 6.522], [9.273, 1.767, 10.573], [6.822, 0.282, 8.252], [1.609, 0.13, 8.202], [1.762, 1.548, 10.519], [0.536, 1.276, 6.081], [8.693, 3.921, 7.186], [8.406, 7.182, 8.223], [6.545, 8.255, 14.477], [0.491, 7.145, 8.116], [9.009, 4.622, 10.281], [7.781, 1.94, 10.038], [2.058, 3.404, 5.572], [9.74, 7.282, 9.162], [9.833, 6.028, 10.26], [7.247, 9.17, 10.094], [4.563, 2.6, 8.46], [3.148, 7.729, 11.73], [3.525, 4.826, 11.619], [7.572, 4.851, 10.934], [5.439, 8.671, 7.955], [1.021, 8.231, 13.546], [3.94, 5.146, 5.433], [1.858, 6.798, 5.842], [3.075, 5.118, 10.072], [4.308, 0.776, 6.132], [6.137, 5.569, 10.979], [4.143, 8.849, 12.361], [6.03, 9.64, 9.106], [7.02, 7.79, 6.049], [6.192, 10.442, 12.513], [3.802, 0.975, 12.108], [7.302, 1.797, 8.518], [9.723, 8.627, 10.06], [4.41, 7.724, 5.687], [0.564, 7.515, 6.519], [8.594, 9.364, 11.006], [9.622, 7.086, 5.891], [4.414, 2.258, 5.383], [3.109, 2.108, 11.209], [8.169, 0.367, 14.784], [1.221, 1.483, 9.004], [6.127, 2.892, 8.558], [3.434, 6.524, 6.169], [5.113, 4.52, 11.693], [3.928, 3.719, 7.506], [5.436, 10.142, 5.774], [4.317, 1.161, 7.724], [8.194, 6.815, 6.643], [3.628, 3.622, 5.917], [8.135, 2.38, 7.234], [2.227, 8.488, 14.684], [0.884, 2.815, 6.501], [3.536, 6.479, 7.779], [10.121, 1.469, 9.235], [1.424, 10.497, 6.58], [8.848, 4.271, 8.747], [2.868, 0.084, 5.844], [5.616, 8.594, 6.338], [9.664, 3.318, 11.118], [0.703, 9.109, 6.262], [6.209, 6.903, 11.833], [2.776, 3.457, 12.086], [4.901, 10.159, 10.141], [10.112, 3.799, 6.413], [4.016, 2.531, 9.954], [3.908, 6.3, 9.307], [1.507, 2.741, 8.017], [5.49, 5.941, 9.515], [9.185, 0.382, 11.419], [4.806, 10.219, 11.773], [3.491, 7.629, 10.148], [5.9, 5.945, 15.895], [2.331, 1.241, 14.954], [10.016, 0.945, 21.928], [8.268, 10.329, 21.642], [8.386, 9.143, 18.974], [6.516, 10.007, 23.453], [8.267, 7.605, 21.45], [8.263, 2.356, 21.442], [7.217, 1.628, 16.283], [6.524, 1.581, 19.805], [8.54, 0.787, 17.562], [4.765, 8.86, 23.031], [9.85, 6.385, 19.771], [8.04, 6.133, 17.819], [1.264, 8.861, 23.034], [1.264, 5.083, 21.644], [2.839, 3.66, 18.838], [4.765, 10.33, 21.639], [8.264, 3.606, 23.028], [8.827, 8.262, 16.27], [8.266, 5.08, 21.642], [3.933, 3.41, 16.057], [2.38, 4.475, 16.949], [3.016, 2.314, 23.398], [3.02, 7.565, 23.406], [3.445, 9.972, 16.431], [6.515, 6.194, 21.933], [3.079, 1.287, 19.711], [9.635, 9.539, 17.478], [0.202, 9.627, 13.628], [4.763, 5.082, 21.643], [6.512, 7.566, 23.401], [6.514, 2.314, 23.396], [10.187, 2.142, 14.387], [5.309, 4.326, 18.216], [4.761, 7.607, 21.446], [3.025, 6.475, 19.755], [4.763, 2.356, 21.442], [10.012, 2.313, 23.401], [1.264, 10.331, 21.641], [3.015, 0.945, 21.927], [1.262, 7.609, 21.452], [0.791, 8.632, 18.221], [8.485, 1.976, 19.272], [8.266, 8.859, 23.032], [4.16, 1.279, 15.912], [3.014, 10.007, 23.454], [1.262, 2.358, 21.444], [4.764, 3.606, 23.028], [10.017, 10.006, 23.457], [10.012, 7.564, 23.41], [1.187, 7.052, 19.207], [10.014, 6.196, 21.936], [1.299, 2.32, 19.274], [1.263, 3.609, 23.03], [6.517, 0.943, 21.926], [3.014, 6.197, 21.935], [8.058, 7.352, 19.418], [10.211, 0.955, 19.73], [5.371, 1.608, 17.493], [5.332, 7.885, 17.796], [9.43, 4.728, 17.876], [4.758, 6.302, 18.732], [4.718, 2.478, 19.253], [6.514, 4.755, 23.456], [6.416, 6.339, 19.888], [1.658, 8.22, 12.032], [0.851, 5.573, 17.833], [1.36, 4.149, 15.202], [10.014, 4.754, 23.458], [7.832, 6.605, 15.762], [3.013, 4.755, 23.458], [3.272, 6.225, 12.425], [6.81, 9.996, 14.063], [1.133, 2.553, 17.215], [9.89, 0.403, 14.465], [0.308, 10.503, 16.032], [8.05, 3.201, 17.734], [6.59, 3.252, 15.5], [3.451, 6.173, 16.977], [10.04, 3.475, 19.378], [0.369, 6.8, 13.809], [5.498, 4.284, 16.384], [9.248, 5.061, 15.903], [10.115, 4.883, 13.995], [4.449, 7.844, 15.903], [1.937, 10.031, 15.492], [8.334, 8.683, 12.433], [1.055, 2.404, 15.421], [7.308, 7.417, 13.025], [8.176, 6.13, 13.828], [5.752, 0.468, 15.155]]}, "notes_on_the_results": {"known_limit": "Where our DFT code holds a lanthanide's 4f shell in the core, it uses pslibrary's PAW files with an added f projector. That projector was set by agreement with VASP, so a repeat in VASP isn't wholly independent. "}, "run_times": ["melt and quench of 2 cells with the learned potential PET-MAD, 64 runs (164 atoms): 3,241 to 6,886 s each on 4 vCPUs (AMD EPYC, Intel Xeon).", "r²SCAN relaxation in our DFT code, 128 runs (164 atoms): 120 to 968 s each on 16 vCPUs (AMD EPYC, Intel Xeon).", "HSE06 single point in our DFT code, 4 runs (164 atoms): 566 to 756 s each on 16 vCPUs (AMD EPYC, Intel Xeon)."]}